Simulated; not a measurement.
{"material": "amorphous Ge₇Se₉₃", "family": "selector and phase-change alloys", "design": {"base": "Se", "second": "Ge", "second_percent": 7, "third": null, "third_percent": 0, "fourth": null, "fourth_percent": 0}, "nominal_atomic_percent": {"Ge": 7.0, "Se": 93.0}, "method": "One cell of this glass, which learned potentials quenched from the melt and DFT then relaxed. One cell's values scatter about the glass's. The melts were cooled under a load, which was chosen to bring six trial glasses near their measured densities. So fast a quench leaves more disorder than a real glass has, and the composition may really crystallise or unmix. VASP then calculated the cells in r²SCAN+rVV10 at one k-point, without spin. A cell counts as relaxed if no force is over 0.15 eV/Å. A learned potential proposes how the ions follow a strain or a field, and directions in which it slides are pinned. That can leave one cell's modulus a fifth too high. The moduli are Voigt's averages, an upper bound. Neighbours are counted within 0.4 Å of the sum of their covalent radii but not across four-membered rings, and their means are over the atoms. The mean bond length averages each kind of bond's median. The formation energy is from the elements' crystals and molecules, whose runs had their own cutoff and k-meshes, with no correction. The electrons' responses are plain r²SCAN's. The spectrum is of independent electrons on a finer mesh, with the empty bands raised by HSE06's shift. Tauc's line is fitted where α is 100,000 to 400,000 per cm. The index is at 1550 nm, from that spectrum alone. The index leaves out the defects' absorption, below the Tauc gap or under 0.25 eV in r²SCAN. A nearly gapless cell's index can be a fifth from the others'.", "check_against_measurements": {"summary": "Against measurements on chalcogenide films and glasses, this method's mean error, and its root-mean-square error in a change, were: density 3% low and 4% (32 cases, and 1 with no value); Young's modulus 14% low and 20% (32 cases); index 7% high and 11% (18 cases); dielectric constant κ 4% high and 24% (8 cases, and 2 with no value); Tauc gap 22% low and 29% (27 cases). Over amorphous materials of all sorts, they were 1% high and 2% for 50 bond lengths, and 1% high and 13% for 53 coordination numbers. Between like materials the Tauc gap did no better than predicting no change. There were too few cases to judge dielectric constant κ. No formation energy or thermal conductivity was compared.", "properties": {"density": {"bar": "met", "least_change_taken_as_resolved": "10%"}, "Young's modulus": {"bar": "missed, with an error in a change of 20%, against a bar of 13% and 44% for predicting no change", "least_change_taken_as_resolved": "22%"}, "refractive index": {"bar": "missed, with an error in a change of 11%, against a bar of 3.5% and 22% for predicting no change", "least_change_taken_as_resolved": "13%"}, "mean bond length": {"bar": "missed, with an error in a change of 2.7% among films, against a bar of 2% and 22% for predicting no change", "least_change_taken_as_resolved": "4%"}, "mean coordination number": {"bar": "missed, with an error in a change of 13% (15% among films), against a bar of 10% and 69% for predicting no change", "least_change_taken_as_resolved": "17%"}}, "failed": {"Tauc gap, between like materials": "an error in a change of 29%, against a bar of 9% and 24% for predicting no change"}}, "atoms_in_the_cell": {"Ge": 7, "Se": 93}, "density_g_per_cm3": 4.136, "youngs_modulus_gpa": 10.656, "mean_coordination": 2.14, "mean_bond_length_angstrom": 2.365, "formation_energy_ev_per_atom": 0.022, "static_dielectric_constant": 7.616, "refractive_index": 2.534, "tauc_gap_ev": 1.711, "bulk_modulus_gpa": 9.831, "shear_modulus_gpa": 4.038, "electronic_dielectric_constant": 6.453, "hse06_gap_between_levels_at_gamma_ev": 2.031, "failures": [], "structure_from_the_learned_potential": {"cubic_cell_side_angstrom": 14.589, "positions_angstrom": {"Ge": [[12.974, 10.859, 5.869], [0.714, 11.949, 8.179], [6.774, 10.022, 4.681], [12.504, 1.71, 12.083], [6.563, 4.777, 1.655], [2.579, 8.275, 0.157], [10.1, 0.767, 8.621]], "Se": [[1.034, 7.319, 8.195], [2.103, 0.401, 6.733], [9.59, 7.857, 1.453], [1.723, 11.165, 6.164], [5.519, 9.609, 12.557], [7.173, 12.173, 5.615], [13.95, 4.685, 10.725], [0.232, 8.508, 0.051], [8.444, 3.301, 4.329], [3.197, 9.027, 2.354], [0.035, 2.137, 13.073], [5.817, 0.627, 9.11], [0.679, 2.747, 10.882], [4.624, 10.854, 1.929], [12.445, 1.097, 8.512], [11.021, 1.009, 13.809], [1.981, 5.982, 4.921], [2.241, 1.37, 1.455], [5.227, 7.137, 6.13], [0.89, 14.072, 1.921], [12.966, 9.125, 10.49], [6.98, 7.914, 8.384], [5.929, 6.191, 9.543], [1.159, 2.55, 6.784], [9.737, 14.384, 3.669], [1.708, 10.576, 9.848], [9.208, 0.931, 10.863], [9.557, 12.688, 0.596], [12.583, 1.185, 0.991], [11.511, 10.749, 11.361], [13.024, 4.884, 0.903], [5.212, 6.438, 13.336], [3.169, 9.702, 12.951], [12.79, 14.495, 10.513], [0.077, 12.022, 4.692], [8.791, 4.719, 2.471], [12.316, 11.273, 13.493], [3.61, 10.17, 8.501], [6.484, 6.927, 0.685], [11.984, 2.646, 5.748], [4.629, 9.333, 5.486], [4.794, 2.588, 4.081], [11.757, 3.757, 11.113], [1.706, 12.167, 0.908], [5.602, 11.719, 11.495], [8.766, 2.41, 7.494], [13.61, 13.243, 13.346], [4.9, 12.721, 6.066], [0.657, 4.922, 1.599], [11.779, 7.872, 7.294], [7.767, 4.033, 11.779], [12.052, 3.156, 2.15], [6.406, 13.472, 12.879], [8.004, 2.759, 13.71], [12.536, 7.34, 11.973], [4.255, 2.419, 9.436], [8.453, 8.502, 5.348], [7.03, 6.711, 4.672], [10.607, 6.134, 6.308], [5.984, 2.922, 0.313], [4.514, 2.709, 11.716], [1.327, 14.161, 8.791], [11.794, 10.506, 2.739], [6.847, 1.049, 7.092], [4.902, 4.85, 3.361], [13.549, 8.546, 5.862], [4.724, 12.29, 8.345], [7.808, 1.234, 3.54], [11.658, 8.212, 2.575], [2.573, 2.077, 3.708], [14.209, 2.867, 4.995], [4.583, 14.332, 14.064], [8.582, 8.764, 9.978], [3.947, 7.047, 10.547], [8.123, 12.456, 9.48], [2.221, 5.791, 9.629], [0.389, 5.689, 6.643], [9.906, 9.011, 14.033], [0.867, 6.807, 3.042], [12.951, 11.703, 8.095], [9.721, 6.803, 10.529], [1.223, 12.552, 13.185], [11.568, 4.239, 7.406], [6.768, 9.991, 2.303], [8.442, 12.665, 2.783], [8.685, 6.124, 12.517], [3.257, 0.8, 12.462], [3.109, 5.985, 14.271], [9.264, 13.226, 11.384], [0.015, 6.826, 12.912], [8.53, 10.965, 14.052], [10.904, 11.256, 4.803], [9.785, 13.097, 7.921]]}}, "structure_relaxed_by_dft": {"cubic_cell_side_angstrom": 14.663, "positions_angstrom": {"Ge": [[13.035, 11.098, 5.888], [0.709, 12.038, 8.261], [6.65, 10.223, 4.616], [12.635, 1.719, 12.009], [6.661, 4.767, 1.723], [2.551, 8.134, 0.119], [10.094, 0.959, 8.569]], "Se": [[1.062, 7.397, 8.02], [2.191, 0.509, 7.059], [9.6, 8.038, 1.518], [1.698, 11.388, 6.189], [5.559, 9.405, 12.551], [7.028, 12.403, 5.542], [14.055, 4.716, 10.604], [0.192, 8.293, 0.056], [8.518, 3.398, 4.488], [3.134, 8.84, 2.335], [0.164, 2.099, 12.921], [5.859, 0.677, 9.448], [0.7, 2.773, 10.727], [4.327, 10.832, 1.966], [12.464, 1.282, 8.394], [11.099, 0.846, 13.624], [1.954, 5.798, 4.822], [3.193, 1.438, 1.646], [5.236, 7.315, 6.189], [1.077, 0.479, 1.475], [13.068, 9.01, 10.576], [6.945, 8.08, 8.591], [5.892, 6.233, 9.557], [1.078, 2.595, 6.972], [9.689, 14.552, 3.684], [1.704, 10.589, 9.877], [9.266, 0.855, 10.834], [9.635, 12.807, 0.521], [12.553, 0.815, 0.815], [11.678, 10.714, 11.39], [12.911, 4.505, 1.007], [5.226, 6.256, 13.426], [3.204, 9.538, 12.991], [12.849, 0.022, 10.338], [0.043, 12.368, 4.8], [8.886, 4.752, 2.554], [12.444, 11.383, 13.483], [3.569, 10.192, 8.474], [6.489, 6.882, 0.653], [12.039, 2.77, 5.694], [4.516, 9.412, 5.367], [4.962, 2.897, 4.502], [11.878, 3.81, 11.17], [1.239, 12.794, 1.433], [5.644, 11.479, 11.443], [8.625, 2.667, 7.72], [13.961, 13.149, 13.076], [4.833, 12.963, 6.189], [0.528, 4.554, 1.541], [11.89, 8.036, 7.169], [7.945, 3.944, 11.901], [11.962, 2.668, 2.12], [6.499, 13.26, 12.753], [8.205, 2.717, 13.851], [12.551, 7.261, 12.104], [4.122, 2.267, 9.89], [8.382, 8.777, 5.362], [7.038, 6.903, 4.746], [10.773, 6.354, 6.029], [6.175, 2.862, 0.409], [4.474, 2.551, 12.17], [1.52, 14.151, 9.044], [11.849, 10.67, 2.756], [6.762, 1.211, 7.39], [4.933, 4.982, 3.348], [13.698, 8.791, 5.825], [4.801, 12.242, 8.417], [7.761, 1.329, 3.798], [11.659, 8.373, 2.642], [2.92, 1.955, 3.985], [14.331, 2.808, 5.077], [4.895, 14.051, 14.245], [8.395, 8.83, 10.349], [3.857, 6.952, 10.572], [8.231, 12.58, 9.188], [2.186, 5.804, 9.454], [0.321, 5.741, 6.55], [9.992, 9.124, 14.139], [0.846, 6.497, 2.894], [13.002, 11.884, 8.14], [9.738, 6.954, 10.704], [1.382, 12.366, 13.776], [11.595, 4.46, 7.237], [6.576, 10.187, 2.221], [8.452, 12.854, 2.669], [8.831, 6.059, 12.66], [3.315, 0.649, 13.033], [3.117, 5.83, 14.356], [9.424, 13.178, 11.101], [14.612, 6.633, 12.972], [8.594, 11.048, 14.078], [10.953, 11.449, 4.8], [9.778, 13.457, 7.62]]}}, "run_times": ["melt and quench on a learned NEP in LAMMPS, and an anneal on PET-MAD-S 1.6, 6 runs (100 atoms): 936 to 1,429 s each on 4 vCPUs (AMD EPYC).", "r²SCAN+rVV10 relaxation in VASP, 6 runs (100 atoms): 506 to 984 s each on 16 vCPUs (AMD EPYC, Intel Xeon).", "r²SCAN response to a field in VASP, 4 runs (100 atoms): 1,114 to 1,847 s each on 16 vCPUs (AMD EPYC, Intel Xeon).", "r²SCAN+rVV10 force constants in VASP, 4 runs (100 atoms): 603 to 764 s each on 16 vCPUs (AMD EPYC).", "r²SCAN+rVV10 elastic constants in VASP, 6 runs (100 atoms): 727 to 1,320 s each on 16 vCPUs (AMD EPYC, Intel Xeon).", "HSE06 levels in VASP, 4 runs (100 atoms): 178 to 355 s each on 16 vCPUs (AMD EPYC).", "r²SCAN optical spectrum in VASP, 4 runs (100 atoms): 421 to 808 s each on 16 vCPUs (AMD EPYC)."]}